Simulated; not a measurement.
{"formula": "MgIn2(BO3)2", "space_group": "P-1", "property": "phonon spectrum", "method": {"name": "harmonic phonons by finite displacements in r²SCAN", "program": "The DFT code for the forces and phonopy 4.13 for the interpolation, with our own scripts for the force constants and sums", "known_error": "In our tests of r²SCAN on insulators without moments, the highest optical frequency at Γ, without any longitudinal shift, was typically 1.3% from the measured one (91 crystals) and the entropy at 298 K 1.2% (62), with nine in ten within about 6 and 4%, but one soft polar mode was 30% too low."}, "notes": ["The force constants are from frozen waves at 8 distinct wavevectors, on a superlattice that is at least 10 Å across.", "The LO–TO splitting is from Born charges and ε∞ found by perturbation theory with r²SCAN.", "The optical frequencies at Γ are without the shift of the longitudinal modes.", "The sums over the modes are given whether or not the crystal survives to each temperature, and leave out anharmonicity and thermal expansion.", "An instability between the calculated wavevectors could be missed, as could a weak one to a uniform strain.", "The Debye temperature is that of a Debye spectrum with the same mean frequency, and can lie far from the usual one, which rests on the sound waves.", "The dispersion's lines are in the reciprocal axes of the conventional cell, and run from Γ up to the wave that doubles the primitive cell. A point with * is interpolated, which is least sure for the lowest branches, and can make a real mode imaginary. At ζ = 0 the longitudinal modes have their shift for that direction.", "Wavevectors q are in the reciprocal axes of the conventional cell.", "The remaining notes are on the crystal's structure and ground state.", "The gap in r²SCAN is typically 20 to 30% too narrow, by our tests."], "structure": {"cell": {"a": 5.047, "b": 5.239, "c": 6.018, "alpha": 65.94, "beta": 75.77, "gamma": 65.25}, "sites": [["Mg", "1a", 0, 0, 0], ["In", "2i", 0.2614, 0.6489, 0.6077], ["B", "2i", 0.2914, 0.2612, 0.216], ["O", "2i", 0.0895, 0.5386, 0.2183], ["O", "2i", 0.1544, 0.0554, 0.2628], ["O", "2i", 0.4127, 0.8261, 0.807]], "relaxed_in": "r²SCAN", "starting_structure": "a calculated one from the Alexandria database"}, "values": {"has_imaginary_modes": false, "highest_frequency_cm-1": 1415, "optical_frequencies_at_gamma_cm-1": [66, 114, 144, 169, 181, 219, 233, 239, 262, 276, 279, 299, 311, 320, 330, 341, 370, 401, 562, 578, 650, 652, 729, 745, 922, 927, 1119, 1134, 1320, 1326], "highest_longitudinal_frequency_at_gamma_cm-1": 1415, "frequencies_at_zone_boundary_cm-1": {"q = (0, 0, 1/2)": [44, 61, 76, 106, 107, 128, 171, 178, 192, 206, 252, 254, 279, 286, 312, 318, 318, 345, 370, 394, 423, 570, 570, 649, 654, 748, 762, 924, 927, 1111, 1146, 1318, 1329], "q = (0, 1/2, 0)": [50, 83, 91, 95, 150, 161, 165, 203, 213, 215, 232, 288, 292, 297, 304, 319, 320, 346, 358, 379, 389, 570, 578, 650, 662, 738, 738, 916, 923, 1159, 1164, 1335, 1339], "q = (1/2, 0, 0)": [52, 88, 97, 117, 145, 149, 184, 203, 206, 210, 229, 258, 282, 298, 311, 316, 345, 351, 369, 390, 421, 559, 577, 643, 672, 733, 740, 910, 918, 1129, 1133, 1353, 1393], "q = (1/2, 1/2, 0)": [67, 86, 90, 111, 111, 127, 185, 199, 207, 235, 251, 265, 272, 299, 314, 335, 342, 351, 384, 386, 419, 578, 586, 639, 647, 732, 741, 910, 911, 1132, 1182, 1341, 1362], "q = (0, 1/2, 1/2)": [70, 77, 80, 84, 130, 180, 191, 201, 204, 222, 251, 257, 289, 292, 313, 327, 332, 337, 347, 373, 406, 572, 572, 649, 660, 736, 740, 916, 921, 1141, 1162, 1329, 1348], "q = (1/2, 1/2, 1/2)": [72, 76, 101, 105, 129, 131, 185, 207, 215, 232, 251, 262, 276, 298, 312, 313, 341, 368, 382, 389, 415, 568, 596, 639, 647, 735, 739, 908, 910, 1159, 1161, 1327, 1363], "q = (1/2, 0, 1/2)": [79, 84, 108, 113, 147, 170, 170, 194, 199, 206, 215, 252, 264, 300, 315, 316, 362, 366, 375, 398, 413, 563, 572, 640, 662, 736, 742, 913, 915, 1115, 1148, 1344, 1383]}, "dispersion_cm-1": {"(ζ, 0, 0)": {"ζ = 0": [0, 0, 0, 66, 114, 147, 169, 181, 220, 233, 239, 262, 276, 280, 304, 311, 330, 341, 358, 401, 434, 563, 578, 652, 666, 729, 745, 923, 927, 1119, 1134, 1326, 1415], "ζ = 1/4*": [39, 67, 80, 114, 130, 149, 166, 190, 203, 220, 245, 252, 279, 282, 314, 325, 336, 352, 359, 390, 422, 560, 579, 648, 669, 731, 742, 914, 924, 1125, 1133, 1338, 1405], "ζ = 1/2": [52, 88, 97, 117, 145, 149, 184, 203, 206, 210, 229, 258, 282, 298, 311, 316, 345, 351, 369, 390, 421, 559, 577, 643, 672, 733, 740, 910, 918, 1129, 1133, 1353, 1393]}, "(0, ζ, 0)": {"ζ = 0": [0, 0, 0, 66, 114, 147, 181, 184, 219, 233, 239, 264, 276, 279, 311, 320, 320, 341, 365, 401, 410, 568, 578, 652, 656, 732, 745, 924, 927, 1134, 1197, 1326, 1335], "ζ = 1/4*": [39, 50, 76, 88, 129, 148, 188, 197, 205, 224, 234, 271, 283, 294, 304, 318, 323, 348, 364, 381, 401, 568, 579, 652, 658, 734, 743, 921, 925, 1140, 1187, 1330, 1337], "ζ = 1/2": [50, 83, 91, 95, 150, 161, 165, 203, 213, 215, 232, 288, 292, 297, 304, 319, 320, 346, 358, 379, 389, 570, 578, 650, 662, 738, 738, 916, 923, 1159, 1164, 1335, 1339]}, "(0, 0, ζ)": {"ζ = 0": [0, 0, 0, 66, 114, 161, 176, 181, 221, 233, 239, 271, 276, 288, 300, 311, 327, 341, 351, 401, 420, 562, 578, 650, 652, 745, 766, 922, 927, 1121, 1134, 1321, 1326], "ζ = 1/4*": [31, 40, 58, 77, 112, 146, 176, 183, 198, 225, 246, 259, 278, 289, 304, 314, 325, 344, 360, 398, 422, 565, 576, 649, 653, 746, 764, 923, 927, 1115, 1141, 1319, 1328], "ζ = 1/2": [44, 61, 76, 106, 107, 128, 171, 178, 192, 206, 252, 254, 279, 286, 312, 318, 318, 345, 370, 394, 423, 570, 570, 649, 654, 748, 762, 924, 927, 1111, 1146, 1318, 1329]}}, "density_of_states": {"bin_width_cm-1": 100, "percent_of_modes": [10, 14, 18, 19, 3, 6, 6, 6, 0, 6, 0, 6, 0, 6, 0]}, "mean_frequency_cm-1": 476, "mean_frequency_by_element_cm-1": {"Mg": 288, "In": 146, "B": 880, "O": 483}, "debye_temperature_of_the_mean_frequency_K": 914, "widest_gap_cm-1": 184, "branch_groups": [{"branches": 21, "range_cm-1": [0, 451], "kinetic_energy_percent": {"O": 51, "In": 28, "Mg": 14}}, {"branches": 2, "range_cm-1": [559, 596], "kinetic_energy_percent": {"O": 92}}, {"branches": 2, "range_cm-1": [638, 672], "kinetic_energy_percent": {"O": 91}}, {"branches": 2, "range_cm-1": [729, 766], "kinetic_energy_percent": {"B": 75, "O": 25}}, {"branches": 2, "range_cm-1": [908, 927], "kinetic_energy_percent": {"O": 98}}, {"branches": 2, "range_cm-1": [1111, 1218], "kinetic_energy_percent": {"B": 71, "O": 29}}, {"branches": 2, "range_cm-1": [1318, 1415], "kinetic_energy_percent": {"B": 74, "O": 26}}], "zero_point_energy_meV_per_atom": 88.6, "vibrational_free_energy_meV_per_atom": {"50 K": 88, "100 K": 87, "200 K": 78, "298 K": 63, "600 K": -16, "1000 K": -172}, "vibrational_entropy_J_per_K_mol_atoms": {"50 K": 1.4, "100 K": 4.8, "200 K": 11.9, "298 K": 17.9, "600 K": 31.5, "1000 K": 43.1}, "isochoric_heat_capacity_J_per_K_mol_atoms": {"50 K": 2.9, "100 K": 7.3, "200 K": 13.3, "298 K": 16.8, "600 K": 21.6, "1000 K": 23.5}, "isochoric_specific_heat_at_298_K_J_per_g_K": 0.497, "mean_on_site_force_constant_N_per_m": {"Mg": 131, "In": 212, "B": 596, "O": 308}, "rms_displacement_along_one_axis_at_298_K_Å": {"Mg": 0.087, "In": 0.089, "B": 0.083, "O": 0.094}, "rms_displacement_along_one_axis_at_0_K_Å": {"Mg": 0.053, "In": 0.038, "B": 0.053, "O": 0.058}, "rms_displacement_by_axis_at_298_K_Å": {"Mg": {"a": 0.083, "b": 0.08, "c": 0.087}, "In": {"a": 0.083, "b": 0.087, "c": 0.104}, "B": {"a": 0.074, "b": 0.084, "c": 0.091}, "O": {"a": 0.081, "b": 0.088, "c": 0.11}}}, "ground_state": {"method": "r²SCAN", "program": "dft", "energy_above_hull_meV_per_atom": 104, "magnetic_order": "none"}, "notes_on_the_results": {"notes": ["The zone's boundary is listed only where a wave doubles the cell. The softest mode there has 68% of its kinetic energy on In and 22% on O."]}, "run_times": {"this_property": ["r²SCAN single point, 37 runs (11 atoms, 144 k-points): 17 to 33 s each on 4 vCPUs (Intel Xeon), summing to 15 min.", "r²SCAN single point, 126 runs (22 atoms, 72 k-points): 6 to 33 s each on 16 vCPUs, summing to 32 min.", "r²SCAN DFPT permittivity and Born charges with their ground state (11 atoms, 80 k-points, further k-points of its own for the field's response): 16 s on 16 vCPUs (Intel Xeon).", "phonopy, phonon spectrum and thermal properties from given force constants (11 atoms): 7 s on 4 vCPUs (AMD EPYC).", "phonopy, phonon density of states from given force constants (11 atoms): 4 s on 4 vCPUs (AMD EPYC).", "phonopy, phonon dispersion from given force constants (11 atoms): 2 s on 4 vCPUs (AMD EPYC).", "Together these used 9.5 vCPU-hours."]}}